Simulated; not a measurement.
{"formula": "Ge3SeS2", "space_group": "P2_1/m", "property": "point defect", "of": {"defect": "N on Se's site"}, "method": {"name": "HSE06 supercell at one k-point, with the atoms held where r²SCAN+rVV10 left them after a search in PBEsol, and corrected for its size", "program": "VASP 6.6.1, with our DFT code for the band gap and the permittivities, and pydefect 0.10.1 for the correction"}, "notes": ["Charges from +1 to −1 were calculated, in a supercell of 72 atoms whose images lie 11.6 Å apart. There, at one mean-value k-point, away from Γ, VASP relaxed ten defect structures with PBEsol, and then, with r²SCAN+rVV10, the best at each charge that the defect held. A relaxation stops, often at its first step in the second functional, once it is predicted to gain under 4 meV more in the first or 8 meV in the second, and that gain is counted. One that runs out of steps may have up to 50 meV left. The size correction (after Kumagai and Oba) uses a static permittivity of 18 to 32 by axis.", "Only the nearest neighbours are listed, so longer bonds may be left out.", "A shallow level's depth isn't the hybrid's own, since the model takes its mass and permittivity from the study in r²SCAN."], "caution": "Some of these results are doubtful; see the notes after them.", "values": {"host_band_gap_eV": 0.9, "stable_charges": [0, -1], "transition_levels": [{"charges": "0/-1", "above_valence_band_eV": 0.02, "below_conduction_band_eV": 0.88, "kind": "shallow acceptor"}]}, "structure": {"cell": {"a": 5.785, "b": 3.664, "c": 12.435, "beta": 98.87}, "sites": [["Ge", "2e", 0.1215, 0.25, 0.1519], ["Ge", "2e", 0.255, 0.25, 0.4931], ["Ge", "2e", 0.3393, 0.25, 0.8312], ["Se", "2e", 0.5227, 0.25, 0.2841], ["S", "2e", 0.7333, 0.25, 0.9491], ["S", "2e", 0.9478, 0.25, 0.6117]], "relaxed_in": "r²SCAN+rVV10", "starting_structure": "a calculated one from the Alexandria database"}, "ground_state": {"method": "r²SCAN+rVV10", "program": "our DFT code", "energy_above_hull_meV_per_atom": 64, "magnetic_order": "none"}, "notes_on_the_results": {"notes": ["VASP then ran HSE06 on two of the defect's structures and on the perfect cell, with the atoms held. Those are the states that were stable in r²SCAN or might become so, and the hybrid hasn't tested any other charge. The valence-band top is the perfect cell's highest level, moved by r²SCAN's step from its k-point to the true top, and the gap of 0.9 eV is HSE06's by our DFT code.", "As the Fermi level rises through the gap, the defect's charge goes from 0 to −1. (0/−1) is shallow: no deeper state of its hole was found, and a hydrogen-like model with a calculated band mass of 0.74 free-electron masses binds it by roughly 0.017 eV. No positive state was found to be stable in the gap.", "Counting from the valence-band top, the study from r²SCAN+rVV10's energies, in the same gap, has (0/−1) shallow, about 0.017 eV from the valence-band top by a hydrogen-like model.", "At a charge of −1, it has 4 Ge at 2.00 to 2.05 Å, where Se had 3 Ge at 2.53 to 2.63 Å, and lies 0.6 Å off the site, and one Ge atom has moved 1.4 Å towards the defect's site.", "In HSE06 some of the charge is in a band at a charge of 0, so that state is left out.", "These further numbers aren't settled. A state at a charge of 0 isn't counted, since some of the charge is in a band. If it is counted, then by HSE06's own states, at 0 and −1, (0/−1) lies 0.11 eV inside the valence band. The energy of so spread a hole depends on the cell. At its one k-point, the perfect crystal's highest filled level lies 0.14 eV below the valence-band top, and the hole gains up to 0.08 eV by exchange with itself.", "The remaining notes are on the crystal's structure and ground state.", "At its size, the gap in r²SCAN+rVV10 is typically 20 to 40% too narrow, by our tests, and can be under half the real one."], "on_the_method": {"known_error": "Only two deep acceptors' levels were checked, which were 0.06 and 0.13 eV deeper than measured."}}, "run_times": {"this_property": ["Our DFT code, r²SCAN single point, 2 runs (12 atoms): 9 s (40 k-points) and 20 s (144 k-points) on 4 vCPUs (AMD EPYC).", "Our DFT code, r²SCAN single point with band energies (12 atoms, 100 k-points, bands at 148 k-points): 15 s on 16 vCPUs (AMD EPYC).", "Our DFT code, r²SCAN single point with band energies, 2 runs (12 atoms, 100 k-points): 17 s (bands at 22 k-points) and 17 s (bands at 30 k-points) on 4 vCPUs (AMD EPYC).", "Our DFT code, HSE06 single point with band energies (12 atoms, 70 k-points, bands at 6 k-points): 3.4 min on 16 vCPUs (AMD EPYC).", "Our DFT code, r²SCAN single point with band energies (12 atoms, 70 k-points, bands at 4 k-points): 19 s on 4 vCPUs (AMD EPYC).", "Our DFT code, r²SCAN DFPT Γ-point phonons, permittivity and Born charges with their ground state (12 atoms, 100 k-points, further k-points of its own for the field's response): 1.7 min on 16 vCPUs (AMD EPYC).", "pydefect, finite-size charge corrections, 9 runs: 2 to 3 s each on 4 vCPUs (AMD EPYC), summing to 23 s.", "Its runs, timed or not, include those on the perfect crystal, and the semilocal search for the defect's structures."]}}